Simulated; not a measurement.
{"material": "amorphous In₆₈Sn₃₂ oxide", "family": "amorphous oxide semiconductors", "design": {"base": "In", "second": "Sn", "second_percent": 32, "third": null, "third_percent": 0, "fourth": null, "fourth_percent": 0}, "nominal_atomic_percent": {"In": 25.56, "O": 62.41, "Sn": 12.03}, "method": "One cell of this glass, which learned potentials quenched from the melt and DFT then relaxed. One cell's values scatter about the glass's. Springs kept the hot anions from pairing. So fast a quench leaves more disorder than a real glass has, and the composition may really crystallise or unmix. VASP then calculated the cells in r²SCAN+rVV10 at one k-point, without spin. A cell counts as relaxed if no force is over 0.15 eV/Å. A learned potential proposes how the ions follow a strain or a field, and directions in which it slides are pinned. That can leave one cell's modulus a fifth too high. The moduli are Voigt's averages, an upper bound. Neighbours are counted within 1.32 times the cation's usual distance to its three nearest anions, and their means are over the cations. The mean bond length averages each kind of bond's median. The formation energy is from the elements' crystals and molecules, whose runs had their own cutoff and k-meshes, with no correction. The electrons' responses are plain r²SCAN's. The spectrum is of independent electrons on a finer mesh, with the empty bands raised by HSE06's shift. Tauc's line is fitted where α is 30,000 to 200,000 per cm, and no gap is given where it ends well below the cells' lowest transitions. The index is at 633 nm, from ε∞ in a finite field, with that spectrum's dispersion.", "check_against_measurements": {"summary": "Against measurements on dense films and bulk glasses of oxides and oxynitrides, this method's mean error, and its root-mean-square error in a change, were: density 1% low and 5% (45 cases); Young's modulus 18% low and 21% (29 cases); index 1% high and 3% (34 cases); dielectric constant κ 3% low and 37% (76 cases); Tauc gap 13% low and 23% (31 cases, and 1 with no value). Over amorphous materials of all sorts, they were 1% high and 2% for 50 bond lengths, and 1% high and 13% for 53 coordination numbers. No formation energy or thermal conductivity was compared.", "properties": {"density": {"bar": "met", "least_change_taken_as_resolved": "12%"}, "Young's modulus": {"bar": "missed, with an error in a change of 21% (23% among films), against a bar of 11% and 64% for predicting no change", "least_change_taken_as_resolved": "26%"}, "refractive index": {"bar": "missed, with an error in a change of 4.1% among films, against a bar of 3.5% and 19% for predicting no change", "least_change_taken_as_resolved": "7%"}, "dielectric constant κ": {"bar": "missed, with an error in a change of 37% (45% among films), against a bar of 15% and 90% for predicting no change", "least_change_taken_as_resolved": "57%"}, "mean bond length": {"bar": "missed, with an error in a change of 2.7% among films, against a bar of 2% and 22% for predicting no change", "least_change_taken_as_resolved": "4%"}, "mean coordination number": {"bar": "missed, with an error in a change of 13% (15% among films), against a bar of 10% and 69% for predicting no change", "least_change_taken_as_resolved": "17%"}}}, "atoms_in_the_cell": {"In": 26, "O": 63, "Sn": 12}, "density_g_per_cm3": 6.78, "youngs_modulus_gpa": 98.777, "mean_coordination": 5.605, "mean_bond_length_angstrom": 2.133, "formation_energy_ev_per_atom": -1.741, "static_dielectric_constant": 16.095, "bulk_modulus_gpa": 105.792, "shear_modulus_gpa": 36.737, "hse06_gap_between_levels_at_gamma_ev": 2.01, "failures": [], "structure_from_the_learned_potential": {"cubic_cell_side_angstrom": 11.001, "positions_angstrom": {"In": [[2.777, 1.848, 3.114], [1.095, 4.502, 7.61], [10.305, 6.14, 4.56], [4.144, 2.695, 8.668], [6.436, 5.814, 4.317], [2.677, 4.74, 4.14], [3.296, 0.365, 5.866], [7.442, 0.114, 8.405], [0.421, 9.435, 4.562], [9.225, 3.426, 5.607], [1.902, 7.267, 9.992], [8.1, 5.808, 7.2], [2.056, 4.324, 10.94], [7.217, 3.183, 8.969], [10.235, 2.178, 10.29], [8.664, 0.078, 5.069], [0.855, 7.29, 1.964], [4.566, 5.712, 7.414], [9.87, 5.851, 10.329], [6.535, 8.558, 7.087], [10.142, 9.373, 10.214], [4.8, 7.224, 1.702], [0.266, 3.457, 2.466], [8.01, 2.667, 2.729], [2.387, 0.654, 10.917], [5.953, 10.518, 3.25]], "O": [[5.283, 2.841, 0.311], [3.623, 0.454, 1.789], [2.376, 6.294, 0.749], [8.275, 7.779, 6.277], [3.749, 2.249, 6.569], [6.027, 10.051, 0.908], [10.367, 10.154, 6.397], [9.659, 6.582, 8.35], [8.099, 4.647, 10.236], [3.066, 4.47, 8.178], [3.539, 8.721, 1.03], [2.924, 3.778, 1.851], [2.898, 5.999, 5.816], [6.493, 6.66, 8.283], [8.199, 7.063, 0.323], [0.24, 0.216, 10.673], [0.379, 2.649, 8.427], [2.603, 2.518, 10.088], [6.701, 4.281, 2.853], [6.46, 1.36, 2.336], [0.968, 9.599, 1.853], [9.394, 1.766, 1.304], [0.893, 5.455, 9.469], [4.382, 3.144, 3.868], [7.272, 10.47, 6.443], [1.506, 3.038, 4.194], [5.785, 4.494, 5.962], [10.92, 3.96, 0.391], [9.956, 7.606, 3.002], [4.49, 9.035, 3.575], [8.525, 3.819, 7.531], [7.549, 2.097, 4.85], [7.378, 1.381, 10.105], [9.201, 9.778, 1.027], [6.676, 7.304, 2.772], [2.125, 10.932, 4.161], [0.536, 8.668, 8.569], [5.532, 4.433, 9.061], [9.568, 3.724, 3.51], [2.711, 9.65, 9.845], [5.399, 7.607, 10.638], [7.798, 9.737, 3.526], [8.738, 9.289, 8.725], [10.894, 4.729, 6.015], [4.258, 6.136, 3.477], [3.235, 7.464, 8.392], [5.266, 5.434, 0.78], [10.244, 10.875, 3.673], [0.006, 7.582, 0.025], [5.413, 7.257, 5.846], [1.819, 0.154, 7.439], [3.252, 9.237, 6.155], [9.444, 0.926, 8.722], [5.74, 9.733, 8.604], [10.09, 1.595, 5.763], [2.015, 8.137, 3.696], [0.83, 5.521, 3.153], [6.096, 1.926, 7.665], [0.105, 7.729, 5.736], [4.457, 0.501, 10.141], [1.102, 1.56, 1.747], [5.06, 0.642, 4.799], [8.362, 5.432, 5.113]], "Sn": [[4.749, 9.433, 10.349], [6.563, 6.013, 10.307], [4.975, 3.857, 1.956], [8.275, 8.275, 2.063], [5.946, 1.014, 0.438], [3.662, 7.63, 4.896], [2.341, 9.22, 7.914], [10.932, 0.958, 7.397], [9.902, 8.332, 7.303], [2.843, 9.752, 2.591], [10.58, 0.147, 1.743], [5.618, 2.475, 5.619]]}}, "structure_relaxed_by_dft": {"cubic_cell_side_angstrom": 10.988, "positions_angstrom": {"In": [[2.775, 1.84, 3.11], [1.106, 4.525, 7.605], [10.286, 6.147, 4.557], [4.145, 2.686, 8.67], [6.427, 5.809, 4.304], [2.664, 4.727, 4.18], [3.288, 0.374, 5.869], [7.429, 0.108, 8.396], [0.431, 9.44, 4.58], [9.227, 3.425, 5.591], [1.929, 7.28, 10.003], [8.084, 5.788, 7.186], [2.071, 4.324, 10.909], [7.218, 3.166, 8.977], [10.232, 2.187, 10.278], [8.66, 0.086, 5.06], [0.855, 7.277, 1.97], [4.558, 5.718, 7.424], [9.872, 5.84, 10.322], [6.533, 8.552, 7.061], [10.128, 9.352, 10.207], [4.761, 7.207, 1.683], [0.289, 3.47, 2.461], [8.002, 2.661, 2.718], [2.375, 0.647, 10.902], [5.946, 10.501, 3.268]], "O": [[5.294, 2.832, 0.32], [3.631, 0.454, 1.783], [2.402, 6.291, 0.767], [8.275, 7.763, 6.26], [3.739, 2.255, 6.574], [6.037, 10.015, 0.89], [10.357, 10.147, 6.406], [9.648, 6.561, 8.34], [8.106, 4.636, 10.231], [3.071, 4.469, 8.199], [3.523, 8.727, 1.014], [2.912, 3.754, 1.835], [2.885, 6.005, 5.835], [6.488, 6.662, 8.266], [8.186, 7.06, 0.314], [0.236, 0.216, 10.644], [0.378, 2.669, 8.414], [2.596, 2.506, 10.076], [6.694, 4.27, 2.847], [6.457, 1.341, 2.342], [0.965, 9.596, 1.841], [9.373, 1.764, 1.286], [0.908, 5.476, 9.464], [4.375, 3.146, 3.871], [7.269, 10.456, 6.427], [1.504, 3.021, 4.203], [5.76, 4.503, 5.96], [10.915, 3.968, 0.386], [9.934, 7.591, 2.991], [4.48, 9.024, 3.565], [8.494, 3.797, 7.509], [7.542, 2.099, 4.846], [7.366, 1.361, 10.107], [9.183, 9.771, 1.024], [6.647, 7.294, 2.753], [2.121, 10.923, 4.161], [0.531, 8.651, 8.56], [5.54, 4.43, 9.063], [9.566, 3.709, 3.493], [2.709, 9.629, 9.815], [5.356, 7.578, 10.597], [7.791, 9.717, 3.527], [8.72, 9.277, 8.719], [10.892, 4.735, 6.007], [4.234, 6.122, 3.475], [3.231, 7.445, 8.364], [5.27, 5.419, 0.779], [10.232, 10.854, 3.667], [0.014, 7.572, 0.035], [5.41, 7.255, 5.823], [1.813, 0.154, 7.438], [3.243, 9.227, 6.137], [9.416, 0.953, 8.704], [5.721, 9.723, 8.575], [10.099, 1.599, 5.748], [2.007, 8.132, 3.696], [0.839, 5.516, 3.163], [6.091, 1.915, 7.661], [0.116, 7.721, 5.738], [4.448, 0.502, 10.127], [1.099, 1.556, 1.737], [5.048, 0.642, 4.803], [8.35, 5.419, 5.095]], "Sn": [[4.748, 9.421, 10.324], [6.559, 6.006, 10.291], [4.962, 3.853, 1.958], [8.253, 8.27, 2.057], [5.935, 0.998, 0.448], [3.656, 7.621, 4.885], [2.327, 9.199, 7.89], [10.919, 0.972, 7.396], [9.89, 8.316, 7.299], [2.836, 9.745, 2.585], [10.56, 0.15, 1.738], [5.616, 2.478, 5.624]]}}, "run_times": ["melt and quench on the learned potential PET-MAD-S 1.6 (with VASP's single points, to correct its pressure), 6 runs (96 to 101 atoms): 2,353 to 6,083 s each on 16 vCPUs (AMD EPYC, Intel Xeon).", "r²SCAN+rVV10 relaxation in VASP, 6 runs (96 to 101 atoms): 545 to 4,155 s each on 16 vCPUs (AMD EPYC).", "r²SCAN response to a field in VASP, 4 runs (96 to 101 atoms): 1,360 to 4,954 s each on 16 vCPUs (AMD EPYC, Intel Xeon).", "r²SCAN+rVV10 force constants in VASP, 4 runs (96 to 101 atoms): 788 to 1,242 s each on 16 vCPUs (AMD EPYC, Intel Xeon).", "r²SCAN+rVV10 elastic constants in VASP, 6 runs (96 to 101 atoms): 815 to 2,564 s each on 16 vCPUs (AMD EPYC, Intel Xeon).", "HSE06 levels in VASP, 4 runs (96 to 101 atoms): 264 to 328 s each on 16 vCPUs (AMD EPYC).", "r²SCAN optical spectrum in VASP, 4 runs (96 to 101 atoms): 1,048 to 2,046 s each on 16 vCPUs (AMD EPYC)."]}